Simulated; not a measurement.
{"formula": "Cu2ZnSiTe3S", "space_group": "Cm", "property": "band gap", "method": {"name": "HSE06, without phonons or spin–orbit coupling, but for the values that name the coupling", "program": "dft", "known_error": "In our tests on 80 compounds of Cu or Ag, HSE06 missed the measured gap by 0.35 eV on average, and was usually too narrow."}, "notes": ["The change that spin–orbit coupling makes to the gap is from HSE06 made self-consistent with it.", "Coordinates of k are in the reciprocal axes of the conventional cell."], "structure": {"cell": {"a": 8.15, "b": 8.236, "c": 7.008, "beta": 124.71}, "sites": [["Cu", "4b", 0, 0.2234, 0], ["Zn", "2a", 0.4683, 0, 0.4627], ["Si", "2a", 0.0046, 0, 0.4626], ["Te", "2a", 0.6222, 0, 0.2084], ["Te", "4b", 0.12, 0.2422, 0.7334], ["S", "2a", 0.1074, 0, 0.2331]], "relaxed_in": "r²SCAN", "starting_structure": "a calculated one from the Open Quantum Materials Database"}, "values": {"band_gap_eV": 1.11, "gap_type": "indirect", "valence_top_at": "Γ", "conduction_bottom_at": "zone-boundary point k = (1, 0, −0.5)", "least_direct_gap_eV": 1.27, "least_direct_gap_at": "Γ", "band_gap_with_spin_orbit_eV": 1.01, "least_direct_gap_with_spin_orbit_eV": 1.16}, "ground_state": {"method": "r²SCAN", "program": "dft", "energy_above_hull_meV_per_atom": 48, "band_gap_eV": 0.56, "band_gap_with_spin_orbit_eV": 0.5, "magnetic_order": "none"}, "run_times": {"this_property": ["HSE06 single point with band energies (8 atoms, 75 k-points, bands at 3 k-points): 36 s on 16 vCPUs (AMD EPYC).", "HSE06 single point (8 atoms, 16 k-points): 9 s on 16 vCPUs (AMD EPYC).", "HSE06+SOC single point (8 atoms, 16 k-points): 38 s on 16 vCPUs (AMD EPYC).", "Together these used 22 vCPU-minutes."]}}